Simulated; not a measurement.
{"formula": "RhVO4", "space_group": "Cmmm", "property": "Bader charges", "method": {"name": "r²SCAN, with Bader's analysis of the density", "program": "our DFT code", "known_error": "In our tests on over 100 crystals, our DFT code's and VASP's mean charges of an element differed by 0.01 e in the median, and by about 0.3 e at most, in perchlorates, where our DFT code's match a calculation with all the electrons."}, "notes": ["Sites are numbered by element in the order of the structure's list, and are given only where an element's atoms differ by 0.05 e or more.", "A Bader charge is not an oxidation state: in a salt it's usually smaller, and in an alloy it also counts how the atoms share the space.", "Our own script averages the atoms' charges, and gives any maximum of the density on a bond between two like atoms of a non-metal or metalloid to those atoms.", "Electrons between the atoms, as in an electride, count as an atom's unless the density has a maximum there.", "The remaining notes are on the crystal's structure and ground state.", "Without a U, r²SCAN can turn an insulating oxide or halide with moments into a metal.", "r²SCAN can give a metal moments that are too large, or that the real one lacks, and can choose the wrong order."], "values": {"mean_charges_e": {"Rh": 1.62, "V": 2.29, "O": -0.98}, "charges_of_unlike_sites_e": {"O1": -1.01, "O2": -0.94}, "mean_basin_volumes_Å3": {"Rh": 10.7, "V": 6.6, "O": 10.7}}, "structure": {"cell": {"a": 6.406, "b": 6.364, "c": 2.951}, "sites": [["Rh", "2a", 0, 0, 0], ["V", "2c", 0.5, 0, 0.5], ["O", "4g", 0.3098, 0, 0], ["O", "4j", 0, 0.2062, 0.5]], "relaxed_in": "r²SCAN", "starting_structure": "a calculated one from the Alexandria database"}, "ground_state": {"method": "r²SCAN", "program": "our DFT code", "energy_above_hull_meV_per_atom": 60, "magnetic_order": "ferromagnetic"}, "notes_on_the_results": {"notes": ["The remaining notes are on the crystal's structure and ground state.", "The crystal lies 60 meV per atom above another structure of this formula, one from our own calculations in space group Cmcm."]}, "run_times": {"this_property": ["Our DFT code, r²SCAN single point with Bader charges (6 atoms, 1,440 k-points, spin-polarised): 57 s on 4 vCPUs (Intel Xeon)."]}}